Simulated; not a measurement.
{"formula": "NbNi9Ga2", "space_group": "P4/mmm", "property": "plasma frequency and Fermi velocity", "method": {"name": "r²SCAN", "program": "The DFT code and BoltzTraP2 26.3.1", "known_error": "In our tests on 28 metals, its plasma frequencies missed the measured ones by 13% in the median and were mostly too high, most of all in the magnets Fe and FeSn, at 1.7 and 2.6 times the measured."}, "notes": ["BoltzTraP2 interpolated the bands from 945 irreducible k-points. The sums over the Fermi surface are at 300 K, without spin–orbit coupling. The plasma frequency is Drude's, unscreened. All electrons are taken to have one mean free path λ, which isn't calculated. Correlations that make electrons heavier are left out.", "These are the figures of the magnetic order that is given, and can change much with that order."], "caution": "The crystal's structure or ground state is in some doubt; see the notes after the results.", "structure": {"cell": {"a": 3.589, "c": 10.591}, "sites": [["Nb", "1a", 0, 0, 0], ["Ni", "1c", 0.5, 0.5, 0], ["Ni", "2e", 0, 0.5, 0.5], ["Ni", "2h", 0.5, 0.5, 0.3365], ["Ni", "4i", 0, 0.5, 0.1711], ["Ga", "2g", 0, 0, 0.3385]], "relaxed_in": "r²SCAN", "starting_structure": "a calculated one, made by putting other elements into a structure from the Materials Project or the Crystallography Open Database and relaxing it with the learned potential PET-OMat"}, "values": {"plasma_frequency_eV": 2.45, "rms_fermi_velocity_1e5_m_per_s": 2.27, "resistivity_times_mean_free_path_1e-16_ohm_m2": 24.5, "lowest_plasma_frequency_eV": 2.16, "highest_plasma_frequency_eV": 2.58, "resistivity_times_mean_free_path_along_best_axis_1e-16_ohm_m2": 21.6, "resistivity_times_mean_free_path_along_worst_axis_1e-16_ohm_m2": 33.3, "spin_polarisation_of_current_percent": 5}, "ground_state": {"method": "r²SCAN", "program": "dft", "energy_above_hull_meV_per_atom": 0, "magnetic_order": "ferromagnetic", "kind_of_order_is_decided_in_this_method": false}, "notes_on_the_results": {"notes": ["The plasma frequency is 2.58 eV in the ab plane and 2.16 along c, with a root mean square of 2.45.", "The resistivity times λ is 21.6 × 10⁻¹⁶ Ω m² in the ab plane and 33.3 along c, with a harmonic mean of 24.5.", "The mean plasma frequency is 1.78 eV for the majority spin and 1.68 eV for the minority spin, which add in squares. In these sums the two spins have 0.06 and 0.44 states per eV and atom, with root-mean-square velocities of 4.67 and 1.67 × 10⁵ m/s. With one relaxation time, the current's spin polarisation is 5%, in favour of the majority spin.", "The remaining notes are on the crystal's structure and ground state.", "The magnetic order is undecided, since the lowest states are too close to rank with confidence. DFT often gives a metal weak moments that the real one lacks, so this one's may not be real."]}, "run_times": {"this_property": ["r²SCAN single point with band energies, 9 runs (12 atoms, 784 k-points, spin-polarised): from 21 s (bands at 60 k-points) to 45 s (bands at 320 k-points) on 16 vCPUs (AMD EPYC), summing to 5.1 min.", "BoltzTraP2, band interpolation and Boltzmann transport, 4 runs (12 atoms): from 5 s (20 bands, 60 irreducible k-points) to 14 s (21 bands, 945 irreducible k-points) on 4 vCPUs (AMD EPYC), summing to 32 s.", "Together these used 84 vCPU-minutes."]}}